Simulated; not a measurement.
{"formula": "MoO3", "space_group": "Cmcm", "property": "infrared spectrum", "method": {"name": "r²SCAN+rVV10, from the harmonic vibrations at Γ and the Born charges, with the response to a field in r²SCAN", "program": "dft", "known_error": "In our tests of r²SCAN on 200 measured infrared and Raman lines of 41 crystals, half of the frequencies were within 1.6% and nine in ten within 7%, soft ones worst, but no intensity was compared with a measurement."}, "notes": ["By symmetry, the optical modes are 4Ag + 4B1g + 4B3g, seen in Raman spectra alone; and 3B1u + 3B2u + 3B3u, seen in infrared spectra alone.", "The lines are at their harmonic, transverse frequencies, and a negative one is imaginary. Stability away from Γ wasn't calculated. Only some are described one by one, mostly the strongest. Intensities are areas, averaged over directions and for a mole of the formula as it's written. A relative one has the largest as 100, and is null where symmetry forbids the line. Brackets give the direction of the field that is absorbed. Only the main shares of the kinetic energy are given. A line with no motion named may still stretch bonds."], "caution": "Some of these results are doubtful; see the notes after them.", "structure": {"cell": {"a": 3.744, "b": 14.083, "c": 3.725}, "sites": [["Mo", "4c", 0, 0.1058, 0.25], ["O", "4c", 0, 0.2239, 0.25], ["O", "4c", 0, 0.5847, 0.25], ["O", "4c", 0, 0.931, 0.25]], "relaxed_in": "r²SCAN+rVV10", "starting_structure": "a calculated one from the Materials Project"}, "values": {"infrared_active_lines": 9, "strongest_line_cm-1": null, "as_calculated_for_the_unstable_structure": {"strongest_line_cm-1": null, "its_intensity_km_per_mol": null, "total_intensity_km_per_mol": 12441, "highest_polar_longitudinal_frequency_cm-1": 1071, "lines": [{"frequency_cm-1": -292, "symmetry": "B3u (∥ a)", "relative_intensity": 100, "raman_active": false, "kinetic_energy": "O 70%, Mo 30%", "motion": "stretches Mo–O"}, {"frequency_cm-1": -244, "symmetry": "B1g", "relative_intensity": null, "raman_active": true, "kinetic_energy": "Mo 55%, O 45%", "motion": "stretches Mo–O"}, {"frequency_cm-1": -178, "symmetry": "B1u (∥ c)", "relative_intensity": 43, "raman_active": false, "kinetic_energy": "O 81%, Mo 19%", "motion": "stretches Mo–O"}, {"frequency_cm-1": 219, "symmetry": "B1u (∥ c)", "relative_intensity": 3, "raman_active": false, "kinetic_energy": "O 87%"}, {"frequency_cm-1": 385, "symmetry": "B2u (∥ b)", "relative_intensity": 5, "raman_active": false, "kinetic_energy": "O 79%, Mo 21%"}, {"frequency_cm-1": 533, "symmetry": "B1u (∥ c)", "relative_intensity": 31, "raman_active": false, "kinetic_energy": "O 99%", "motion": "stretches Mo–O"}, {"frequency_cm-1": 544, "symmetry": "B3u (∥ a)", "relative_intensity": 33, "raman_active": false, "kinetic_energy": "O 100%", "motion": "stretches Mo–O"}, {"frequency_cm-1": 1011, "symmetry": "B2u (∥ b)", "relative_intensity": 8, "raman_active": false, "kinetic_energy": "O 88%", "motion": "stretches Mo–O"}, {"frequency_cm-1": 1059, "symmetry": "Ag", "relative_intensity": null, "raman_active": true, "kinetic_energy": "O 85%, Mo 15%", "motion": "stretches Mo–O"}], "all_absorbing_lines_cm-1": [-292, -178, 219, 268, 319, 385, 533, 544, 1011], "their_relative_intensities": [100, 43, 3, 0, 0, 5, 31, 33, 8]}}, "ground_state": {"method": "r²SCAN+rVV10", "program": "dft", "energy_above_hull_meV_per_atom": 47, "magnetic_order": "none"}, "notes_on_the_results": {"notes": ["The mode at 292i cm⁻¹ would give the strongest line if its frequency were real. No line or strength counts as a value, since the structure is unstable.", "The Born charges, as means over directions and each element's atoms, are 8.92 for Mo and −2.97 for O.", "An imaginary frequency means that in r²SCAN+rVV10 the crystal would distort along that vibration. Moving the atoms along the vibration at 292i cm⁻¹ would lower the space group to Ama2.", "The remaining notes are on the crystal's structure and ground state.", "The crystal lies 47 meV per atom above another structure of this formula, in space group P2_1/c.", "In r²SCAN+rVV10, a gap as narrow as this crystal's is often half the real one, or less."]}, "run_times": {"this_property": ["r²SCAN+rVV10 finite-difference Γ-point phonons with their ground state (8 atoms, 280 k-points): 77 s on 16 vCPUs (AMD EPYC).", "r²SCAN DFPT permittivity and Born charges with their ground state (8 atoms, 280 k-points, 1,568-point k-mesh for the field's response in a reduced basis): 6.0 min on 16 vCPUs (Intel Xeon).", "Together these used 1.9 vCPU-hours."]}}